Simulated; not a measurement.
{"series": "Ions by the loss of H from WH2X2, in the gas", "what_changes": "the ligand X", "about": "These values are gathered from the members' own records, and the series may have further members that aren't given here. A pair of members is compared in the methods that have both. The methods disagree on it if two put it in opposite orders, each by more than any stated margin, and it's otherwise too close to tell if one is within that margin. Signs are counted likewise. A percentage is null where the mean size is within the margin. Agreement between methods doesn't show that they're right.", "quantities": [{"quantity": "the threshold at 0 K of dissociative attachment, with the electron on what is lost, in eV", "methods_and_checks": ["A threshold is the least energy that an electron has to bring for the parts at rest, with no barrier or resonance calculated, and a negative one means that the step gives out energy. Single points in PySCF, in a triple-zeta basis with diffuse functions (quadruple zeta for CCSD(T)), on ωB97X-D3(BJ) structures, with a shared spin–orbit shift and, unless the value is vertical, zero-point energy. A member may never have been made. Each ion has the lowest form that any start reached. Other isomers weren't searched for, and may lie lower. Thresholds of attachment aren't checked against measurements."], "members": [{"member": "e⁻ + WCp2H2 → WCp2H + H⁻ (X = Cp)", "ωB97M-V": 2.31, "PBE0-D3(BJ)": 2.43, "r²SCAN-D4": 2.38, "B2GP-PLYP-D3(BJ)": 2.62}, {"member": "e⁻ + WH2F2 → WHF2 + H⁻ (X = F)", "note": "The singlet of WH2F2 lies too close to its triplet to be sure of its spin. The doublet of WHF2 lies too close to its quartet to be sure of its spin.", "ωB97M-V": 2.25, "PBE0-D3(BJ)": 2.29, "r²SCAN-D4": 2.33, "B2GP-PLYP-D3(BJ)": 2.42, "CCSD(T)": 2.22}, {"member": "e⁻ + WH2Cl2 → WHCl2 + H⁻ (X = Cl)", "ωB97M-V": 2.16, "PBE0-D3(BJ)": 2.23, "r²SCAN-D4": 2.29, "B2GP-PLYP-D3(BJ)": 2.37, "CCSD(T)": 2.14}], "agreement": {"margin": 0.05, "all methods": {"on_each_member's_sign": {"agree": 3, "disagree": 0}, "on_each_pair's_order": {"agree": 1, "disagree": 0, "too_close_to_tell": 2}}, "PBE0-D3(BJ) against ωB97M-V": {"on_each_member's_sign": {"agree": 3, "disagree": 0}, "on_each_pair's_order": {"agree": 3, "disagree": 0}, "mean_difference": 0.0767, "mean_absolute_difference_as_percent_of_the_mean_size": 3.4, "mean_absolute_difference_in_changes_between_members_as_percent_of_their_mean_size": 53.3}, "r²SCAN-D4 against ωB97M-V": {"on_each_member's_sign": {"agree": 3, "disagree": 0}, "on_each_pair's_order": {"agree": 1, "disagree": 0, "too_close_to_tell": 2}, "mean_difference": 0.0933, "mean_absolute_difference_as_percent_of_the_mean_size": 4.2, "mean_absolute_difference_in_changes_between_members_as_percent_of_their_mean_size": 40.0}, "B2GP-PLYP-D3(BJ) against ωB97M-V": {"on_each_member's_sign": {"agree": 3, "disagree": 0}, "on_each_pair's_order": {"agree": 2, "disagree": 0, "too_close_to_tell": 1}, "mean_difference": 0.23, "mean_absolute_difference_as_percent_of_the_mean_size": 10.3, "mean_absolute_difference_in_changes_between_members_as_percent_of_their_mean_size": 93.3}, "CCSD(T) against ωB97M-V": {"on_each_member's_sign": {"agree": 2, "disagree": 0}, "on_each_pair's_order": {"agree": 1, "disagree": 0}, "mean_difference": -0.025, "mean_absolute_difference_as_percent_of_the_mean_size": 1.1, "mean_absolute_difference_in_changes_between_members_as_percent_of_their_mean_size": 11.1}}}, {"quantity": "the threshold at 0 K of dissociative ionisation, in eV", "methods_and_checks": ["A threshold is the least energy that an electron has to bring for the parts at rest, with no barrier or resonance calculated, and a negative one means that the step gives out energy. Single points in PySCF, in a triple-zeta basis with diffuse functions (quadruple zeta for CCSD(T)), on ωB97X-D3(BJ) structures, with a shared spin–orbit shift and, unless the value is vertical, zero-point energy. A member may never have been made. Each ion has the lowest form that any start reached. Other isomers weren't searched for, and may lie lower. The check that follows covers only the members that are marked as within it. On 16 measured thresholds of dissociative ionisation (of halomethanes, three hydrides and three carbonyls), ωB97M-V is off by a mean of 0.25 eV (2.1%), which passes the limit of 3% that was set beforehand, as do its trends."], "members": [{"member": "e⁻ + WCp2H2 → WCp2H⁺ + H + 2 e⁻ (X = Cp)", "ωB97M-V": 8.93, "PBE0-D3(BJ)": 8.91, "r²SCAN-D4": 9.0, "B2GP-PLYP-D3(BJ)": 9.12}, {"member": "e⁻ + WH2F2 → WHF2⁺ + H + 2 e⁻ (X = F)", "note": "The singlet of WH2F2 lies too close to its triplet to be sure of its spin.", "ωB97M-V": 11.22, "PBE0-D3(BJ)": 11.1, "r²SCAN-D4": 11.13, "B2GP-PLYP-D3(BJ)": 11.07, "CCSD(T)": 11.13}, {"member": "e⁻ + WH2Cl2 → WHCl2⁺ + H + 2 e⁻ (X = Cl)", "ωB97M-V": 11.09, "PBE0-D3(BJ)": 10.94, "r²SCAN-D4": 10.97, "B2GP-PLYP-D3(BJ)": 10.91, "CCSD(T)": 10.97}], "agreement": {"margin": 0.05, "all methods": {"on_each_member's_sign": {"agree": 3, "disagree": 0}, "on_each_pair's_order": {"agree": 3, "disagree": 0}}, "PBE0-D3(BJ) against ωB97M-V": {"on_each_member's_sign": {"agree": 3, "disagree": 0}, "on_each_pair's_order": {"agree": 3, "disagree": 0}, "mean_difference": -0.0967, "mean_absolute_difference_as_percent_of_the_mean_size": 0.9, "mean_absolute_difference_in_changes_between_members_as_percent_of_their_mean_size": 5.7}, "r²SCAN-D4 against ωB97M-V": {"on_each_member's_sign": {"agree": 3, "disagree": 0}, "on_each_pair's_order": {"agree": 3, "disagree": 0}, "mean_difference": -0.0467, "mean_absolute_difference_as_percent_of_the_mean_size": 0.9, "mean_absolute_difference_in_changes_between_members_as_percent_of_their_mean_size": 8.3}, "B2GP-PLYP-D3(BJ) against ωB97M-V": {"on_each_member's_sign": {"agree": 3, "disagree": 0}, "on_each_pair's_order": {"agree": 3, "disagree": 0}, "mean_difference": -0.0467, "mean_absolute_difference_as_percent_of_the_mean_size": 1.7, "mean_absolute_difference_in_changes_between_members_as_percent_of_their_mean_size": 16.2}, "CCSD(T) against ωB97M-V": {"on_each_member's_sign": {"agree": 2, "disagree": 0}, "on_each_pair's_order": {"agree": 1, "disagree": 0}, "mean_difference": -0.105, "mean_absolute_difference_as_percent_of_the_mean_size": 0.9, "mean_absolute_difference_in_changes_between_members_as_percent_of_their_mean_size": 23.1}}}, {"quantity": "the threshold at 0 K of dissociative attachment, with the electron on what remains, in eV", "methods_and_checks": ["A threshold is the least energy that an electron has to bring for the parts at rest, with no barrier or resonance calculated, and a negative one means that the step gives out energy. Single points in PySCF, in a triple-zeta basis with diffuse functions (quadruple zeta for CCSD(T)), on ωB97X-D3(BJ) structures, with a shared spin–orbit shift and, unless the value is vertical, zero-point energy. A member may never have been made. Each ion has the lowest form that any start reached. Other isomers weren't searched for, and may lie lower. Thresholds of attachment aren't checked against measurements."], "members": [{"member": "e⁻ + WCp2H2 → WCp2H⁻ + H (X = Cp)", "ωB97M-V": 2.57, "PBE0-D3(BJ)": 2.47, "r²SCAN-D4": 2.48, "B2GP-PLYP-D3(BJ)": 2.38, "CCSD(T)": 2.42}, {"member": "e⁻ + WH2F2 → WHF2⁻ + H (X = F)", "note": "The singlet of WH2F2 lies too close to its triplet to be sure of its spin. The singlet of WHF2⁻ lies too close to its triplet to be sure of its spin.", "ωB97M-V": 1.82, "PBE0-D3(BJ)": 1.86, "r²SCAN-D4": 1.96, "B2GP-PLYP-D3(BJ)": 1.76, "CCSD(T)": 1.71}, {"member": "e⁻ + WH2Cl2 → WHCl2⁻ + H (X = Cl)", "ωB97M-V": 1.13, "PBE0-D3(BJ)": 1.04, "r²SCAN-D4": 1.22, "B2GP-PLYP-D3(BJ)": 1.17, "CCSD(T)": 1.05}], "agreement": {"margin": 0.05, "all methods": {"on_each_member's_sign": {"agree": 3, "disagree": 0}, "on_each_pair's_order": {"agree": 3, "disagree": 0}}, "PBE0-D3(BJ) against ωB97M-V": {"on_each_member's_sign": {"agree": 3, "disagree": 0}, "on_each_pair's_order": {"agree": 3, "disagree": 0}, "mean_difference": -0.05, "mean_absolute_difference_as_percent_of_the_mean_size": 4.2, "mean_absolute_difference_in_changes_between_members_as_percent_of_their_mean_size": 9.7}, "r²SCAN-D4 against ωB97M-V": {"on_each_member's_sign": {"agree": 3, "disagree": 0}, "on_each_pair's_order": {"agree": 3, "disagree": 0}, "mean_difference": 0.0467, "mean_absolute_difference_as_percent_of_the_mean_size": 5.8, "mean_absolute_difference_in_changes_between_members_as_percent_of_their_mean_size": 16.0}, "B2GP-PLYP-D3(BJ) against ωB97M-V": {"on_each_member's_sign": {"agree": 3, "disagree": 0}, "on_each_pair's_order": {"agree": 3, "disagree": 0}, "mean_difference": -0.07, "mean_absolute_difference_as_percent_of_the_mean_size": 5.3, "mean_absolute_difference_in_changes_between_members_as_percent_of_their_mean_size": 16.0}, "CCSD(T) against ωB97M-V": {"on_each_member's_sign": {"agree": 3, "disagree": 0}, "on_each_pair's_order": {"agree": 3, "disagree": 0}, "mean_difference": -0.113, "mean_absolute_difference_as_percent_of_the_mean_size": 6.2, "mean_absolute_difference_in_changes_between_members_as_percent_of_their_mean_size": 4.9}}}]}